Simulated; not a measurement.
{"material": "amorphous Zr₆₉Al₁₈Ti₁₃ oxide", "family": "optical oxide films and glasses", "design": {"base": "Zr", "second": "Ti", "second_percent": 13, "third": "Al", "third_percent": 18, "fourth": null, "fourth_percent": 0}, "nominal_atomic_percent": {"Al": 6.19, "O": 65.64, "Ti": 4.47, "Zr": 23.71}, "method": "One cell of this glass, which learned potentials quenched from the melt and DFT then relaxed. One cell's values scatter about the glass's. Springs kept the hot anions from pairing. So fast a quench leaves more disorder than a real glass has, and the composition may really crystallise or unmix. VASP then calculated the cells in r²SCAN+rVV10 at one k-point, without spin. A cell counts as relaxed if no force is over 0.15 eV/Å. A learned potential proposes how the ions follow a strain or a field, and directions in which it slides are pinned. That can leave one cell's modulus a fifth too high. The moduli are Voigt's averages, an upper bound. Neighbours are counted within 1.32 times the cation's usual distance to its three nearest anions, and their means are over the cations. The mean bond length averages each kind of bond's median. The formation energy is from the elements' crystals and molecules, whose runs had their own cutoff and k-meshes, with no correction. The electrons' responses are plain r²SCAN's. The spectrum is of independent electrons on a finer mesh, with the empty bands raised by HSE06's shift. Tauc's line is fitted where α is 30,000 to 200,000 per cm, and no gap is given where it ends well below the cells' lowest transitions. The index is at 633 nm, from ε∞ in a finite field, with that spectrum's dispersion.", "check_against_measurements": {"summary": "Against measurements on dense films and bulk glasses of oxides and oxynitrides, this method's mean error, and its root-mean-square error in a change, were: density 1% low and 5% (45 cases); Young's modulus 18% low and 21% (29 cases); index 1% high and 3% (34 cases); dielectric constant κ 3% low and 37% (76 cases); Tauc gap 13% low and 23% (31 cases, and 1 with no value). Over amorphous materials of all sorts, they were 1% high and 2% for 50 bond lengths, and 1% high and 13% for 53 coordination numbers. No formation energy or thermal conductivity was compared.", "properties": {"density": {"bar": "met", "least_change_taken_as_resolved": "12%"}, "Young's modulus": {"bar": "missed, with an error in a change of 21% (23% among films), against a bar of 11% and 64% for predicting no change", "least_change_taken_as_resolved": "26%"}, "refractive index": {"bar": "missed, with an error in a change of 4.1% among films, against a bar of 3.5% and 19% for predicting no change", "least_change_taken_as_resolved": "7%"}, "dielectric constant κ": {"bar": "missed, with an error in a change of 37% (45% among films), against a bar of 15% and 90% for predicting no change", "least_change_taken_as_resolved": "57%"}, "Tauc gap": {"bar": "missed, with an error in a change of 23%, against a bar of 9% and 39% for predicting no change", "least_change_taken_as_resolved": "26%"}, "mean bond length": {"bar": "missed, with an error in a change of 2.7% among films, against a bar of 2% and 22% for predicting no change", "least_change_taken_as_resolved": "4%"}, "mean coordination number": {"bar": "missed, with an error in a change of 13% (15% among films), against a bar of 10% and 69% for predicting no change", "least_change_taken_as_resolved": "17%"}}}, "known_limit": "In the comparison with measurements, five of nine films with much La or Zr had a calculated κ of 1.6 to 1.8 times the measured one, though two of LaLuO₃ had a third too little. So a rise in κ that comes from adding either may not be real.", "atoms_in_the_cell": {"Al": 6, "O": 65, "Ti": 4, "Zr": 24}, "density_g_per_cm3": 4.983, "youngs_modulus_gpa": 139.046, "mean_coordination": 6.382, "mean_bond_length_angstrom": 2.082, "formation_energy_ev_per_atom": -3.538, "static_dielectric_constant": 20.274, "refractive_index": 2.141, "tauc_gap_ev": 4.547, "bulk_modulus_gpa": 114.753, "shear_modulus_gpa": 53.56, "electronic_dielectric_constant": 4.422, "hse06_gap_between_levels_at_gamma_ev": 4.607, "failures": [], "structure_from_the_learned_potential": {"cubic_cell_side_angstrom": 10.63, "positions_angstrom": {"Al": [[9.231, 1.545, 9.992], [2.856, 8.998, 5.991], [0.945, 4.378, 6.732], [0.583, 3.568, 0.91], [7.626, 7.398, 7.281], [1.758, 8.431, 10.111]], "O": [[8.183, 6.74, 2.069], [5.106, 7.74, 10.246], [5.447, 6.79, 4.319], [10.067, 3.064, 10.122], [1.631, 6.68, 2.183], [9.214, 3.326, 3.523], [2.763, 7.421, 4.691], [9.85, 3.815, 7.219], [2.961, 10.501, 1.924], [0.359, 1.834, 1.654], [0.966, 8.899, 1.077], [9.348, 0.782, 8.384], [10.063, 5.153, 0.881], [5.589, 10.12, 3.869], [4.046, 4.917, 7.531], [0.493, 3.733, 5.1], [7.344, 4.923, 3.696], [5.423, 10.336, 9.459], [2.039, 3.873, 0.034], [0.956, 5.611, 8.129], [0.463, 8.539, 8.921], [7.672, 3.827, 1.108], [3.438, 7.698, 7.199], [7.339, 8.367, 8.961], [1.02, 8.999, 6.063], [5.395, 3.232, 2.693], [6.369, 8.624, 6.625], [3.154, 9.379, 9.778], [9.132, 8.001, 0.134], [0.112, 8.244, 3.51], [8.031, 9.023, 4.244], [9.937, 0.032, 10.599], [5.085, 1.707, 5.125], [9.175, 8.753, 6.999], [5.333, 0.766, 1.623], [2.648, 4.911, 5.55], [3.503, 5.244, 2.87], [4.371, 5.217, 10.034], [4.203, 10.048, 6.855], [3.139, 9.926, 4.481], [5.084, 2.726, 7.721], [9.28, 10.303, 2.553], [2.113, 3.264, 7.507], [7.553, 1.351, 10.548], [6.026, 6.391, 7.538], [9.987, 5.776, 3.446], [7.431, 1.74, 2.632], [3.775, 8.14, 1.857], [7.621, 3.296, 8.577], [7.33, 5.579, 9.8], [5.683, 6.058, 1.684], [9.073, 6.428, 8.023], [8.14, 6.554, 5.654], [6.572, 9.026, 1.369], [1.159, 3.891, 2.634], [2.642, 2.153, 4.386], [0.893, 0.024, 3.488], [5.455, 2.928, 10.297], [10.196, 1.088, 5.42], [7.773, 3.458, 5.896], [5.11, 4.336, 5.098], [0.292, 5.993, 5.755], [7.045, 0.743, 7.364], [2.245, 6.74, 10.179], [7.64, 0.972, 5.02]], "Ti": [[6.386, 2.5, 1.176], [0.142, 0.002, 1.626], [8.719, 4.645, 2.291], [5.249, 5.079, 3.186]], "Zr": [[4.227, 6.249, 5.924], [10.27, 7.173, 1.714], [3.629, 6.31, 1.032], [9.209, 4.771, 5.208], [10.044, 9.717, 4.745], [3.939, 0.83, 3.43], [5.009, 8.589, 8.336], [7.345, 7.152, 3.948], [6.756, 2.737, 4.318], [2.192, 8.73, 3.057], [0.64, 2.19, 3.79], [2.555, 4.821, 9.08], [9.206, 9.323, 9.102], [7.073, 7.306, 0.26], [1.499, 5.463, 3.886], [6.138, 1.492, 8.987], [0.159, 7.393, 7.206], [9.057, 4.618, 9.094], [3.759, 3.131, 6.182], [4.532, 9.684, 0.666], [5.766, 4.616, 8.703], [8.752, 1.811, 6.712], [6.005, 10.432, 5.851], [7.212, 10.404, 2.688]]}}, "structure_relaxed_by_dft": {"cubic_cell_side_angstrom": 10.608, "positions_angstrom": {"Al": [[9.23, 1.543, 9.991], [2.868, 8.986, 5.977], [0.954, 4.375, 6.713], [0.591, 3.568, 0.917], [7.603, 7.374, 7.241], [1.739, 8.424, 10.075]], "O": [[8.159, 6.73, 2.064], [5.072, 7.715, 10.222], [5.413, 6.765, 4.311], [10.081, 3.056, 10.106], [1.622, 6.668, 2.179], [9.14, 3.312, 3.56], [2.776, 7.418, 4.69], [9.837, 3.818, 7.193], [2.947, 10.487, 1.916], [0.344, 1.841, 1.654], [0.971, 8.872, 1.07], [9.352, 0.792, 8.38], [10.035, 5.159, 0.862], [5.588, 10.12, 3.825], [4.048, 4.88, 7.529], [0.489, 3.74, 5.087], [7.308, 4.926, 3.687], [5.41, 10.315, 9.446], [2.073, 3.909, 0.088], [0.92, 5.585, 8.136], [0.446, 8.543, 8.899], [7.676, 3.799, 1.114], [3.418, 7.674, 7.201], [7.297, 8.338, 8.915], [1.03, 8.989, 6.051], [5.36, 3.21, 2.686], [6.332, 8.568, 6.581], [3.138, 9.368, 9.747], [9.094, 7.992, 0.124], [0.098, 8.223, 3.518], [7.973, 9.038, 4.25], [9.92, 0.021, 10.587], [5.077, 1.683, 5.123], [9.156, 8.747, 6.951], [5.32, 0.78, 1.577], [2.634, 4.902, 5.571], [3.476, 5.216, 2.87], [4.369, 5.209, 10.009], [4.216, 10.021, 6.832], [3.135, 9.934, 4.474], [5.117, 2.701, 7.684], [9.271, 10.256, 2.534], [2.109, 3.258, 7.513], [7.552, 1.315, 10.544], [6.044, 6.324, 7.486], [9.958, 5.754, 3.439], [7.396, 1.74, 2.641], [3.769, 8.114, 1.866], [7.671, 3.239, 8.565], [7.34, 5.549, 9.77], [5.665, 6.039, 1.683], [9.054, 6.436, 7.985], [8.12, 6.572, 5.613], [6.544, 9.0, 1.343], [1.119, 3.894, 2.635], [2.635, 2.16, 4.375], [0.882, 0.019, 3.478], [5.475, 2.935, 10.262], [10.17, 1.089, 5.414], [7.73, 3.481, 5.916], [5.09, 4.312, 5.078], [0.305, 5.996, 5.745], [7.062, 0.67, 7.371], [2.228, 6.735, 10.145], [7.635, 0.999, 5.032]], "Ti": [[6.362, 2.485, 1.181], [0.177, 0.006, 1.624], [8.701, 4.634, 2.299], [5.218, 5.054, 3.178]], "Zr": [[4.234, 6.228, 5.936], [10.239, 7.17, 1.708], [3.601, 6.286, 1.023], [9.178, 4.779, 5.216], [10.005, 9.692, 4.761], [3.961, 0.854, 3.402], [4.996, 8.593, 8.318], [7.296, 7.162, 3.92], [6.744, 2.754, 4.328], [2.194, 8.719, 3.064], [0.636, 2.183, 3.798], [2.548, 4.808, 9.063], [9.159, 9.32, 9.074], [7.045, 7.276, 0.252], [1.493, 5.464, 3.894], [6.152, 1.476, 8.965], [0.171, 7.392, 7.188], [9.084, 4.624, 9.077], [3.746, 3.099, 6.177], [4.502, 9.659, 0.655], [5.776, 4.583, 8.685], [8.733, 1.824, 6.719], [6.03, 10.391, 5.807], [7.225, 10.383, 2.635]]}}, "run_times": ["melt and quench on the learned potential PET-MAD-S 1.6 (with VASP's single points, to correct its pressure), 6 runs (99 to 102 atoms): 4,837 to 8,271 s each on 4 vCPUs (AMD EPYC, Intel Xeon).", "r²SCAN+rVV10 relaxation in VASP, 6 runs (99 to 102 atoms): 318 to 949 s each on 16 vCPUs (AMD EPYC, Intel Xeon).", "r²SCAN response to a field in VASP, 4 runs (99 to 102 atoms): 940 to 2,037 s each on 16 vCPUs (AMD EPYC, Intel Xeon).", "r²SCAN+rVV10 force constants in VASP, 4 runs (99 to 102 atoms): 531 to 1,302 s each on 16 vCPUs (AMD EPYC, Intel Xeon).", "r²SCAN+rVV10 elastic constants in VASP, 6 runs (99 to 102 atoms): 702 to 1,205 s each on 16 vCPUs (AMD EPYC, Intel Xeon).", "HSE06 levels in VASP, 4 runs (99 to 102 atoms): 188 to 298 s each on 16 vCPUs (AMD EPYC, Intel Xeon).", "r²SCAN optical spectrum in VASP, 4 runs (99 to 102 atoms): 919 to 1,029 s each on 16 vCPUs (AMD EPYC)."]}